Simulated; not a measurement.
{"material": "amorphous Hf₀.₇Ti₀.₃O₁.₄₅N₀.₃₆ on monolayer WSe₂", "family": "amorphous insulators on monolayer channels", "design": {"channel": "WSe2", "host": "Hf", "guest": "Ti", "share": 0.3, "nitrogen": 0.2}, "what": "one periodic stack of amorphous Hf₀.₇Ti₀.₃O₁.₄₅N₀.₃₆ and monolayer WSe₂, with two interfaces", "formula": "Hf30Ti13W12H8N16O66Se24", "method": "A stack is periodic, with one perfect trigonal prismatic sheet of 12 formula units between the two faces of a film of the insulator. The film was melted and quenched alone by the learned potential PET-MAD, with every mass set to 25 u, and four hydrogens on each face, which extra anions balance (two H₂O in an oxide). Restraints kept it within 21 Å, the anions apart, and each hydrogen on an anion near its face. That potential, with D3's dispersion, laid the sheet on the film and set the stack's height. Then r²SCAN+rVV10 relaxed its atoms for up to about eight steps at Γ, and r²SCAN at one other k-point lined up the sheet and the film's middle by the potentials at their atoms. The insulator's edges are medians over 6 cells of the glass alone, which PET-MAD quenched and r²SCAN relaxed. They are from PBE0 with 1/ε∞ of exact exchange, in one snapshot of PET-MAD's zero-point and 300 K vibrations. The sheet is cut from the 2H crystal, as r²SCAN+rVV10 relaxes that. Its edges are the free sheet's in HSE06, each moved as spin–orbit coupling moves r²SCAN's. The code is our DFT code, but for the crystal, the spin–orbit shifts and the glass's ε∞, which are VASP's.", "check_against_measurements": {"summary": "This method failed its check, against 20 barriers for holes by photoemission on MoS₂ and WS₂ of one or more layers. A change of insulator was 1.31 eV off (root mean square), where 0.5 was allowed and predicting no change gives 1.28. The values were 1.0 eV off, and the worst, one each of TiO₂ and ZnO, 2.5 eV. Three changes of channel on silica were 0.95 eV off, against 0.57. Six conduction edges by internal photoemission were from 0.4 eV too low to 1.4 eV too high. These figures are from before hydrogen was tethered to the anions in the melt. The channel's gap, which the barrier for electrons subtracts, is unchecked, as are the density, the permittivity and the bonds.", "properties": {}}, "caveats": ["The barriers rest on the dipoles of the film's faces, which the potential and the assumed amount of hydrogen set, and the standard errors leave that out. The potential feels no long-range field, and nothing keeps a film unpolarised. So a stack's barriers are for the film's middle, between faces whose own can differ by 2 eV. An insulator that is grown on a sheet may meet it quite differently, and its screening of the sheet's gap isn't included.", "A stack has a gap if r²SCAN gives it over 0.3 eV at its one k-point. The others are averaged in, and the mean is unsound if they are the majority.", "By our own rule, a cell is partly crystallised if its cations' strongest Bragg peak is over half a perfect crystal's. Glassy ones have 0.15 to 0.4 of it, and some lie between.", "The hybrid's gaps of these glasses can miss those of real films by about 2 eV either way. Silica's is 9.9 eV against a measured 8.9 (Afanas'ev and Stesmans, 2000).", "The quick quench leaves defects in some films, such as molecules of water, or silicon with under four anions."], "this_stack": {"electron_barrier_ev": 0.236, "hole_barrier_ev": 2.102, "r2scan_gap_at_one_k_point_ev": 1.614}, "mean_of_all_stacks": {"electron_barrier_ev": 0.679, "hole_barrier_ev": 1.654, "percent_with_a_gap": 100.0}, "partly_crystallised": false, "strongest_bragg_peak_of_the_cations": 0.263, "closest_pair_across_without_hydrogen": {"atoms": "Se–O", "angstrom": 2.96}, "hydrogens_on_no_anion": 0, "oxygens_with_two_or_more_hydrogens": 0, "quench_ps": 13.8, "structure_from_learned_potential": {"lattice_angstrom": [[11.424, 0.0, 0.0], [-5.712, 9.894, 0.0], [0.0, 0.0, 24.463]], "sites_fractional": [["W", 0.1459, 0.6526, 0.0657], ["Se", 0.8135, 0.3195, 0.9978], ["Se", 0.8134, 0.32, 0.1343], ["W", 0.3131, 0.986, 0.0654], ["Se", 0.9796, 0.6521, 0.9975], ["Se", 0.9796, 0.6532, 0.1338], ["W", 0.145, 0.1508, 0.065], ["Se", 0.8127, 0.8195, 0.9978], ["Se", 0.8122, 0.819, 0.1328], ["W", 0.3122, 0.4855, 0.0657], ["Se", 0.9793, 0.1533, 0.9976], ["Se", 0.9801, 0.1525, 0.1337], ["W", 0.4793, 0.8197, 0.0654], ["Se", 0.146, 0.4857, 0.9978], ["Se", 0.1471, 0.4866, 0.134], ["W", 0.4809, 0.3185, 0.0652], ["Se", 0.1465, 0.9851, 0.9972], ["Se", 0.1461, 0.9855, 0.1335], ["W", 0.6456, 0.6517, 0.0653], ["Se", 0.3132, 0.3189, 0.9976], ["Se", 0.3121, 0.3161, 0.1318], ["W", 0.8133, 0.9871, 0.0656], ["Se", 0.478, 0.651, 0.9983], ["Se", 0.4797, 0.6533, 0.1329], ["W", 0.6468, 0.1536, 0.0661], ["Se", 0.3128, 0.8188, 0.9974], ["Se", 0.3131, 0.8197, 0.1334], ["W", 0.8133, 0.4859, 0.0659], ["Se", 0.4806, 0.1521, 0.9974], ["Se", 0.4794, 0.1525, 0.1338], ["W", 0.9801, 0.8192, 0.0654], ["Se", 0.6472, 0.4859, 0.9974], ["Se", 0.6456, 0.4859, 0.1334], ["W", 0.9797, 0.3197, 0.0661], ["Se", 0.6465, 0.9872, 0.9981], ["Se", 0.646, 0.9857, 0.1337], ["O", 0.0716, 0.3637, 0.539], ["O", 0.8372, 0.2921, 0.6204], ["Hf", 0.1334, 0.1587, 0.694], ["O", 0.4335, 0.9764, 0.5804], ["O", 0.6136, 0.485, 0.7761], ["O", 0.3269, 0.79, 0.3694], ["O", 0.9791, 0.9887, 0.7346], ["O", 0.3936, 0.503, 0.6056], ["O", 0.8488, 0.5165, 0.8385], ["O", 0.3548, 0.7524, 0.8016], ["Ti", 0.1783, 0.1487, 0.3401], ["Hf", 0.7863, 0.2107, 0.71], ["Hf", 0.5422, 0.9525, 0.6414], ["O", 0.5322, 0.4382, 0.3832], ["Hf", 0.5956, 0.0885, 0.4444], ["O", 0.443, 0.1992, 0.7716], ["Hf", 0.3391, 0.8289, 0.5236], ["Hf", 0.6831, 0.2344, 0.3283], ["Ti", 0.2921, 0.5739, 0.6363], ["Hf", 0.9955, 0.8389, 0.6895], ["O", 0.2595, 0.9784, 0.3561], ["Hf", 0.6916, 0.3503, 0.636], ["Hf", 0.3276, 0.6436, 0.4114], ["O", 0.048, 0.9864, 0.3884], ["N", 0.1202, 0.519, 0.3782], ["O", 0.7957, 0.8388, 0.4411], ["O", 0.0349, 0.8853, 0.4856], ["N", 0.2968, 0.6409, 0.5633], ["Hf", 0.406, 0.1178, 0.6919], ["O", 0.8671, 0.273, 0.2991], ["Hf", 0.411, 0.3827, 0.7734], ["Hf", 0.4427, 0.1579, 0.5389], ["Hf", 0.396, 0.5532, 0.5248], ["Hf", 0.1252, 0.1862, 0.5459], ["O", 0.1697, 0.2778, 0.6229], ["O", 0.5865, 0.0367, 0.3623], ["O", 0.3784, 0.613, 0.3351], ["O", 0.7365, 0.0124, 0.671], ["Ti", 0.8362, 0.9476, 0.6126], ["Ti", 0.0321, 0.878, 0.5642], ["N", 0.8403, 0.846, 0.5527], ["Hf", 0.0583, 0.8472, 0.3267], ["N", 0.7887, 0.8074, 0.6651], ["O", 0.2811, 0.1823, 0.4169], ["Ti", 0.4038, 0.3498, 0.4459], ["Hf", 0.2781, 0.7442, 0.7307], ["O", 0.7691, 0.0964, 0.7739], ["Hf", 0.8928, 0.2407, 0.4945], ["N", 0.5189, 0.33, 0.4908], ["Hf", 0.2213, 0.6457, 0.2996], ["Hf", 0.7341, 0.4093, 0.4831], ["O", 0.6262, 0.6129, 0.306], ["N", 0.9909, 0.2512, 0.6961], ["O", 0.92, 0.1383, 0.5743], ["O", 0.6434, 0.9094, 0.5775], ["O", 0.9531, 0.7311, 0.6149], ["O", 0.1294, 0.0276, 0.2847], ["O", 0.0904, 0.7155, 0.7276], ["O", 0.2279, 0.3457, 0.3503], ["O", 0.4667, 0.7644, 0.4788], ["Hf", 0.6795, 0.8422, 0.5067], ["Hf", 0.9093, 0.5488, 0.7618], ["O", 0.3578, 0.8186, 0.2631], ["O", 0.4038, 0.5065, 0.8288], ["Hf", 0.4911, 0.7034, 0.8246], ["O", 0.3941, 0.4877, 0.2379], ["Ti", 0.4522, 0.4012, 0.644], ["N", 0.9427, 0.4541, 0.4829], ["Ti", 0.1095, 0.3786, 0.7489], ["O", 0.2951, 0.3459, 0.5132], ["O", 0.5178, 0.1436, 0.2846], ["Hf", 0.7547, 0.6416, 0.582], ["Hf", 0.7856, 0.9468, 0.7399], ["Ti", 0.7619, 0.7906, 0.3093], ["O", 0.1171, 0.4469, 0.2774], ["O", 0.1954, 0.6568, 0.4692], ["N", 0.0388, 0.0045, 0.6148], ["O", 0.5938, 0.6427, 0.5355], ["O", 0.8313, 0.5399, 0.4098], ["O", 0.0955, 0.5012, 0.6246], ["O", 0.7693, 0.4666, 0.5675], ["O", 0.7289, 0.0196, 0.4627], ["N", 0.6906, 0.2162, 0.5095], ["O", 0.9031, 0.2334, 0.4097], ["O", 0.4049, 0.746, 0.6624], ["Ti", 0.7057, 0.5258, 0.3543], ["Ti", 0.0586, 0.3443, 0.3386], ["O", 0.658, 0.2719, 0.4062], ["O", 0.0665, 0.7658, 0.4096], ["O", 0.0856, 0.7062, 0.2959], ["N", 0.3931, 0.9974, 0.4705], ["Ti", 0.9989, 0.3022, 0.6198], ["O", 0.3864, 0.9312, 0.7016], ["O", 0.7184, 0.4219, 0.306], ["Hf", 0.2098, 0.9861, 0.4406], ["O", 0.4507, 0.5098, 0.7089], ["O", 0.3948, 0.5203, 0.442], ["O", 0.85, 0.7306, 0.3567], ["O", 0.9065, 0.8419, 0.2614], ["N", 0.1893, 0.2843, 0.7652], ["O", 0.0187, 0.4473, 0.7956], ["Hf", 0.4164, 0.4648, 0.315], ["O", 0.3571, 0.2586, 0.3026], ["O", 0.0115, 0.1529, 0.3373], ["O", 0.8621, 0.6927, 0.742], ["Hf", 0.6628, 0.6313, 0.7205], ["N", 0.599, 0.1456, 0.6717], ["N", 0.6394, 0.5103, 0.6469], ["O", 0.0063, 0.1337, 0.4771], ["O", 0.195, 0.0053, 0.6938], ["Hf", 0.8969, 0.046, 0.4048], ["O", 0.223, 0.5444, 0.7136], ["O", 0.7571, 0.9202, 0.343], ["O", 0.345, 0.2634, 0.6967], ["O", 0.1497, 0.7721, 0.5496], ["N", 0.7964, 0.3977, 0.7116], ["Ti", 0.0284, 0.5762, 0.4234], ["O", 0.2365, 0.0825, 0.5279], ["N", 0.6378, 0.77, 0.7681], ["N", 0.4716, 0.2477, 0.615], ["O", 0.811, 0.6311, 0.4977], ["Hf", 0.0873, 0.5603, 0.5462], ["Hf", 0.4088, 0.9572, 0.3191], ["Ti", 0.894, 0.7499, 0.4428], ["O", 0.582, 0.8001, 0.8911], ["H", 0.3489, 0.4147, 0.2121], ["H", 0.4088, 0.2168, 0.2896], ["H", 0.8975, 0.319, 0.2644], ["H", 0.9764, 0.9368, 0.2536], ["H", 0.982, 0.4203, 0.8319], ["H", 0.6706, 0.8297, 0.9053], ["H", 0.5157, 0.2019, 0.7925], ["H", 0.7626, 0.5104, 0.8444]]}, "structure_after_r2scan": {"lattice_angstrom": [[11.424, 0.0, 0.0], [-5.712, 9.894, 0.0], [0.0, 0.0, 24.463]], "sites_fractional": [["W", 0.0668, 0.6437, 0.0706], ["Se", 0.7341, 0.3098, 0.0024], ["Se", 0.7343, 0.3106, 0.1391], ["W", 0.2344, 0.9774, 0.0708], ["Se", 0.901, 0.6444, 0.0022], ["Se", 0.9007, 0.6428, 0.1395], ["W", 0.0658, 0.1424, 0.0706], ["Se", 0.7347, 0.8098, 0.0037], ["Se", 0.7331, 0.8094, 0.1396], ["W", 0.234, 0.4779, 0.0708], ["Se", 0.8996, 0.1428, 0.0025], ["Se", 0.9004, 0.1435, 0.1394], ["W", 0.4005, 0.8105, 0.0706], ["Se", 0.0672, 0.477, 0.0023], ["Se", 0.0669, 0.4774, 0.139], ["W", 0.4015, 0.3101, 0.0707], ["Se", 0.0668, 0.9761, 0.0026], ["Se", 0.0681, 0.9775, 0.1389], ["W", 0.5662, 0.6429, 0.071], ["Se", 0.2338, 0.3103, 0.0027], ["Se", 0.2325, 0.3087, 0.1379], ["W", 0.7336, 0.977, 0.0713], ["Se", 0.4003, 0.6433, 0.0024], ["Se", 0.4003, 0.6452, 0.139], ["W", 0.5673, 0.1435, 0.071], ["Se", 0.2338, 0.8105, 0.0023], ["Se", 0.2336, 0.8102, 0.139], ["W", 0.7349, 0.4773, 0.0704], ["Se", 0.4011, 0.1435, 0.0025], ["Se", 0.4009, 0.1437, 0.1394], ["W", 0.9012, 0.8097, 0.0715], ["Se", 0.5674, 0.4773, 0.0023], ["Se", 0.5692, 0.4767, 0.1386], ["W", 0.9007, 0.31, 0.0707], ["Se", 0.5675, 0.9772, 0.0026], ["Se", 0.5666, 0.9767, 0.1394], ["O", 0.0893, 0.364, 0.5378], ["O", 0.8573, 0.2913, 0.62], ["Hf", 0.1553, 0.1601, 0.6926], ["O", 0.4554, 0.9757, 0.5789], ["O", 0.6341, 0.4844, 0.7743], ["O", 0.3527, 0.7927, 0.3665], ["O", 0.0007, 0.9899, 0.733], ["O", 0.4149, 0.5039, 0.6037], ["O", 0.8718, 0.5238, 0.8383], ["O", 0.3714, 0.7494, 0.7981], ["Ti", 0.202, 0.1545, 0.3398], ["Hf", 0.8066, 0.211, 0.7093], ["Hf", 0.563, 0.9535, 0.6407], ["O", 0.5592, 0.4448, 0.3823], ["Hf", 0.6206, 0.0902, 0.4436], ["O", 0.4582, 0.1965, 0.772], ["Hf", 0.3603, 0.8297, 0.5221], ["Hf", 0.7159, 0.2377, 0.3307], ["Ti", 0.3119, 0.5735, 0.6342], ["Hf", 0.0166, 0.8381, 0.6888], ["O", 0.2837, 0.9822, 0.3549], ["Hf", 0.7141, 0.3516, 0.6351], ["Hf", 0.3501, 0.6448, 0.409], ["O", 0.0709, 0.9896, 0.3867], ["N", 0.1419, 0.52, 0.3733], ["O", 0.8186, 0.8413, 0.4396], ["O", 0.0568, 0.8878, 0.4839], ["N", 0.3155, 0.6395, 0.5611], ["Hf", 0.4254, 0.1166, 0.6918], ["O", 0.9022, 0.2905, 0.2967], ["Hf", 0.4319, 0.3825, 0.7729], ["Hf", 0.4657, 0.1601, 0.5382], ["Hf", 0.4186, 0.5552, 0.5228], ["Hf", 0.1466, 0.1904, 0.5427], ["O", 0.191, 0.2769, 0.6207], ["O", 0.6112, 0.0376, 0.3623], ["O", 0.4052, 0.6165, 0.3334], ["O", 0.7572, 0.0136, 0.6709], ["Ti", 0.8563, 0.9482, 0.6121], ["Ti", 0.0501, 0.8793, 0.563], ["N", 0.8625, 0.8474, 0.5516], ["Hf", 0.083, 0.8536, 0.3241], ["N", 0.8082, 0.8084, 0.6643], ["O", 0.3037, 0.1856, 0.4156], ["Ti", 0.4284, 0.3539, 0.4435], ["Hf", 0.296, 0.7416, 0.7276], ["O", 0.7931, 0.0975, 0.7733], ["Hf", 0.9071, 0.2388, 0.4942], ["N", 0.5401, 0.3361, 0.4912], ["Hf", 0.2568, 0.6596, 0.2955], ["Hf", 0.7546, 0.4127, 0.4807], ["O", 0.6514, 0.6133, 0.3018], ["N", 0.0137, 0.253, 0.6947], ["O", 0.9407, 0.1396, 0.5727], ["O", 0.6654, 0.9076, 0.5773], ["O", 0.9759, 0.7332, 0.6136], ["O", 0.1532, 0.0367, 0.2844], ["O", 0.1089, 0.7159, 0.7253], ["O", 0.2562, 0.3518, 0.3466], ["O", 0.4867, 0.7617, 0.4782], ["Hf", 0.7004, 0.8403, 0.5066], ["Hf", 0.9275, 0.5502, 0.7612], ["O", 0.3931, 0.8318, 0.2609], ["O", 0.4232, 0.5071, 0.8269], ["Hf", 0.5079, 0.7034, 0.8238], ["O", 0.4157, 0.4847, 0.2346], ["Ti", 0.4725, 0.4019, 0.643], ["N", 0.9627, 0.4536, 0.4794], ["Ti", 0.129, 0.3792, 0.7485], ["O", 0.3137, 0.3489, 0.5106], ["O", 0.5518, 0.153, 0.2861], ["Hf", 0.7755, 0.6406, 0.5809], ["Hf", 0.8063, 0.9468, 0.7394], ["Ti", 0.7861, 0.7918, 0.3042], ["O", 0.1606, 0.46, 0.2706], ["O", 0.215, 0.6541, 0.466], ["N", 0.0581, 0.0045, 0.6135], ["O", 0.6157, 0.6408, 0.5353], ["O", 0.8552, 0.5458, 0.4081], ["O", 0.1146, 0.5024, 0.6227], ["O", 0.7938, 0.4694, 0.5661], ["O", 0.7456, 0.0151, 0.4658], ["N", 0.7079, 0.2179, 0.51], ["O", 0.8865, 0.216, 0.4094], ["O", 0.4245, 0.7455, 0.6604], ["Ti", 0.7318, 0.5302, 0.3521], ["Ti", 0.0936, 0.3581, 0.3304], ["O", 0.6761, 0.2745, 0.4067], ["O", 0.0883, 0.7683, 0.4074], ["O", 0.119, 0.7178, 0.2936], ["N", 0.4157, 0.9994, 0.469], ["Ti", 0.0188, 0.3018, 0.6185], ["O", 0.4072, 0.9308, 0.7001], ["O", 0.748, 0.4238, 0.3067], ["Hf", 0.2325, 0.9889, 0.4389], ["O", 0.4699, 0.509, 0.7075], ["O", 0.4168, 0.522, 0.4397], ["O", 0.8742, 0.7351, 0.3531], ["O", 0.9341, 0.8408, 0.2578], ["N", 0.2103, 0.2856, 0.7635], ["O", 0.0404, 0.4522, 0.7947], ["Hf", 0.4441, 0.4687, 0.3115], ["O", 0.3855, 0.2626, 0.3043], ["O", 0.0352, 0.1643, 0.3401], ["O", 0.88, 0.6921, 0.7403], ["Hf", 0.6807, 0.6311, 0.7194], ["N", 0.6195, 0.1461, 0.6707], ["N", 0.6606, 0.5106, 0.6454], ["O", 0.0258, 0.1401, 0.4736], ["O", 0.2151, 0.0055, 0.692], ["Hf", 0.914, 0.0472, 0.4034], ["O", 0.2433, 0.5424, 0.7114], ["O", 0.7829, 0.9206, 0.3392], ["O", 0.3672, 0.2637, 0.6961], ["O", 0.1714, 0.7721, 0.5464], ["N", 0.8173, 0.3978, 0.7109], ["Ti", 0.0514, 0.5769, 0.4209], ["O", 0.2597, 0.0878, 0.5261], ["N", 0.6558, 0.771, 0.7672], ["N", 0.4923, 0.247, 0.6146], ["O", 0.8326, 0.6337, 0.4958], ["Hf", 0.1064, 0.5598, 0.5444], ["Hf", 0.4367, 0.9665, 0.3183], ["Ti", 0.918, 0.753, 0.4407], ["O", 0.5836, 0.7934, 0.893], ["H", 0.3297, 0.425, 0.2178], ["H", 0.4377, 0.2226, 0.2901], ["H", 0.9209, 0.337, 0.262], ["H", 0.9936, 0.9318, 0.2436], ["H", 0.0151, 0.4374, 0.8328], ["H", 0.6578, 0.8795, 0.9032], ["H", 0.5204, 0.1897, 0.7966], ["H", 0.7844, 0.5135, 0.846]]}, "definitions": "The barrier for holes is the channel's valence edge less the insulator's, and that for electrons is the insulator's conduction edge less the channel's. By our own rule, the glass's valence edge passes over one filled level for every 20 anions, which in oxides usually puts it 0.2 to 0.7 eV under the highest, and with nitrogen can put it further. Its conduction edge passes over up to as many empty levels that are spread over fewer than ten atoms.", "run_times": ["r²SCAN and HSE06 on the channel in our DFT code, 2 runs (3 to 12 atoms): 24 to 45 s each on 16 vCPUs (AMD EPYC, Intel Xeon).", "melt, quench and vibrations of the glass with PET-MAD, 6 runs (104 atoms): 2,166 to 2,610 s each on 4 vCPUs (AMD EPYC).", "r²SCAN relaxation of the glass in our DFT code, 6 runs (104 atoms): 320 to 1,186 s each on 16 vCPUs (AMD EPYC, Intel Xeon).", "levels of the glass in our DFT code, once with HSE06 and twice with dielectric-dependent PBE0, 6 runs (104 atoms): 427 to 773 s each on 16 vCPUs (AMD EPYC, Intel Xeon).", "melt and quench of the film with PET-MAD, 16 runs (133 atoms): 2,144 to 3,457 s each on 4 vCPUs (AMD EPYC).", "relaxation of the sheet on the film with PET-MAD and D3, 16 runs (169 atoms): 366 to 717 s each on 4 vCPUs (AMD EPYC).", "r²SCAN+rVV10 relaxation of the stack in our DFT code, 16 runs (169 atoms): 132 to 255 s each on 16 vCPUs (AMD EPYC, Intel Xeon)."]}